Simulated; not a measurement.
{"formula": "BaMg3Pb2", "space_group": "C2/m", "property": "plasma frequency and Fermi velocity", "method": {"name": "r²SCAN", "program": "The DFT code and BoltzTraP2 26.3.1", "known_error": "In our tests on 28 metals, its plasma frequencies missed the measured ones by 13% in the median and were mostly too high, most of all in the magnets Fe and FeSn, at 1.7 and 2.6 times the measured."}, "notes": ["BoltzTraP2 interpolated the bands from 3958 irreducible k-points. The sums over the Fermi surface are at 300 K, without spin–orbit coupling. The plasma frequency is Drude's, unscreened. All electrons are taken to have one mean free path λ, which isn't calculated. Correlations that make electrons heavier are left out."], "structure": {"cell": {"a": 18.394, "b": 4.783, "c": 9.093, "beta": 115.66}, "sites": [["Ba", "4i", 0.141, 0, 0.0541], ["Mg", "4i", 0.0488, 0, 0.3896], ["Mg", "4i", 0.3146, 0, 0.545], ["Mg", "4i", 0.4105, 0, 0.3471], ["Pb", "4i", 0.2022, 0, 0.7024], ["Pb", "4i", 0.483, 0, 0.812]], "relaxed_in": "r²SCAN", "starting_structure": "a calculated one from the Alexandria database"}, "values": {"plasma_frequency_eV": 2.0, "rms_fermi_velocity_1e5_m_per_s": 4.01, "resistivity_times_mean_free_path_1e-16_ohm_m2": 55.8, "lowest_plasma_frequency_eV": 1.6, "highest_plasma_frequency_eV": 2.48, "resistivity_times_mean_free_path_along_best_axis_1e-16_ohm_m2": 42.2, "resistivity_times_mean_free_path_along_worst_axis_1e-16_ohm_m2": 68.9}, "ground_state": {"method": "r²SCAN", "program": "dft", "energy_above_hull_meV_per_atom": 16, "magnetic_order": "none"}, "notes_on_the_results": {"notes": ["The plasma frequency is 2.48 eV along c, 1.83 along b and 1.60 normal to the bc plane, with a root mean square of 2.00. On their own k-mesh, these sums have 0.29 states per eV and atom at the Fermi level.", "The resistivity times λ is 42.2 × 10⁻¹⁶ Ω m² at 7° from c, 64.3 along b and 68.9 at 7° from the normal to the bc plane, with a harmonic mean of 55.8.", "The remaining notes are on the crystal's structure and ground state.", "Spin–orbit coupling takes the ground state's density of states at the Fermi level from 0.29 to 0.36 per eV per atom."]}, "run_times": {"this_property": ["r²SCAN single point with band energies, 10 runs (12 atoms, 135 k-points): from 15 s (bands at 58 k-points) to 2.0 min (bands at 1,979 k-points) on 16 vCPUs (Intel Xeon), summing to 7.8 min.", "BoltzTraP2, band interpolation and Boltzmann transport, 4 runs (12 atoms, 5 bands): from 2 s (58 irreducible k-points) to 9 s (1,334 irreducible k-points) on 4 vCPUs (Intel Xeon), summing to 17 s.", "BoltzTraP2, band interpolation and Boltzmann transport (12 atoms, 5 bands, 3,958 irreducible k-points): 36 s on 32 vCPUs (AMD EPYC).", "Together these used 2.4 vCPU-hours."]}}